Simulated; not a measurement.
{"formula": "Nb2VS6", "space_group": "C2/m", "property": "electric field gradients and quadrupole couplings", "method": {"name": "r²SCAN+rVV10", "program": "dft", "known_error": "In our tests on 74 crystals, none a known magnet or with a U, 83 quadrupole couplings lay typically 10% from the measured ones, but small ones can be far off, and in four salts with nearly degenerate d orbitals Fe's Mössbauer splittings were mostly 1.6 to 3 times too large."}, "notes": ["The gradients are for atoms at rest. Vzz is the tensor's principal value of largest size. A coupling is the size of eQVzz/h, for the isotope's tabulated quadrupole moment Q (Stone, IAEA, INDC(NDS)-0833, 2021). A site's number counts its element's sites in the structure's order.", "The gradients are those of the magnetic state, whose order, uneven filling of the orbitals or slight distortion can give a site a gradient or an asymmetry that the structure's symmetry forbids. Where it makes a site's atoms differ, the largest is given. An NQR line leaves out the hyperfine field of that order, which would split it.", "The remaining notes are on the crystal's structure and ground state.", "Without a U, r²SCAN+rVV10 can turn an insulating sulfide or selenide with moments into a metal, as r²SCAN did GaV₄S₈ in our tests, though most such metals had no gap in HSE06 either.", "r²SCAN+rVV10 can give a metal moments that are too large, or that the real one lacks, and can choose the wrong order."], "caution": "Some of these results are doubtful; see the notes after them.", "values": {"sites": {"Nb": {"Vzz_1e21_V_per_m2": -5.65, "asymmetry": 0.2, "Vzz_axis": "at 62° to its shortest bond (to S)", "isotope": "93Nb", "quadrupole_coupling_size_MHz": 43.7, "highest_NQR_line_MHz": 7.26}, "V": {"Vzz_1e21_V_per_m2": -3.03, "asymmetry": 0.19, "isotope": "51V", "quadrupole_coupling_size_MHz": 3.81, "highest_NQR_line_MHz": 0.813}, "S1": {"Vzz_1e21_V_per_m2": 3.3, "asymmetry": 0.83, "isotope": "33S", "quadrupole_coupling_size_MHz": 5.54, "highest_NQR_line_MHz": 3.07}, "S2": {"Vzz_1e21_V_per_m2": 1.21, "asymmetry": 0.66, "isotope": "33S", "quadrupole_coupling_size_MHz": 2.04, "highest_NQR_line_MHz": 1.09}, "S3": {"Vzz_1e21_V_per_m2": -4.84, "asymmetry": 0.26, "isotope": "33S", "quadrupole_coupling_size_MHz": 8.13, "highest_NQR_line_MHz": 4.11}}}, "structure": {"cell": {"a": 15.569, "b": 3.387, "c": 7.136, "beta": 107.96}, "sites": [["Nb", "4i", 0.348, 0, 0.6816], ["V", "2a", 0, 0, 0], ["S", "4i", 0.1629, 0, 0.0793], ["S", "4i", 0.1706, 0, 0.5792], ["S", "4i", 0.505, 0, 0.7571]], "relaxed_in": "r²SCAN+rVV10", "starting_structure": "a calculated one from the Alexandria database"}, "ground_state": {"method": "r²SCAN+rVV10", "program": "dft", "energy_above_hull_meV_per_atom": 52, "magnetic_order": "antiferromagnetic"}, "notes_on_the_results": {"notes": ["By Löwdin's projections, Nb's d orbitals hold 3.87 electrons, and dxy + dx²−y² − (dxz + dyz)/2 − dz² is −0.07, with z along the axis of Vzz. These counts move charge from anions to cations, so they compare only between sites with like neighbours, and to about 0.03 electron. A positive imbalance makes Vzz more positive, but uneven p orbitals, which aren't counted, often outweigh it.", "At V, S1, S2 and S3, a coarser mesh of k-points may change the gradient by up to a quarter, or by 0.04 × 10²¹ V/m² where it is small.", "Where the asymmetry is near 1, Vzz's sign and axis say little.", "The remaining notes are on the crystal's structure and ground state.", "In its magnetic order, a distortion shifts atoms by up to 0.02 Å, which is averaged out in the structure that is given."]}, "run_times": {"this_property": ["r²SCAN+rVV10 single point with electric field gradients, 2 runs (18 atoms, spin-polarised): 1.7 min (294 k-points) and 3.0 min (560 k-points) on 16 vCPUs (AMD EPYC).", "r²SCAN+rVV10 single point (18 atoms, 294 k-points, spin-polarised): 2.8 min on 16 vCPUs (AMD EPYC).", "Together these used 2.0 vCPU-hours."]}}